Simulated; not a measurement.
{"formula": "Ca2ZnRhO6", "space_group": "P2_1/c", "property": "band gap", "method": {"name": "HSE06, without phonons or spin–orbit coupling", "program": "dft", "known_error": "In our one test on a magnet of a 4d or 5d metal HSE06's gap was about 2 eV wider than the measured one, and in 44 magnetic insulators of 3d metals it missed by 0.7 eV on average."}, "notes": ["Whether the gap is direct is judged in the zone of the magnetic cell, which is twice as large as the crystal's primitive cell and folds its bands.", "The remaining notes are on the crystal's structure and ground state.", "r²SCAN can choose the wrong magnetic order, or give one to a crystal that really has none."], "caution": "Some of these results are doubtful; see the notes after them.", "values": {"band_gap_eV": 1.3, "gap_type": "indirect", "least_direct_gap_eV": 1.35}, "structure": {"cell": {"a": 5.368, "b": 5.578, "c": 9.321, "beta": 125.13}, "sites": [["Ca", "4e", 0.2342, 0.0614, 0.7487], ["Zn", "2a", 0, 0, 0], ["Rh", "2d", 0.5, 0, 0.5], ["O", "4e", 0.1618, 0.1919, 0.4534], ["O", "4e", 0.2613, 0.7124, 0.4489], ["O", "4e", 0.3515, 0.0286, 0.2568]], "relaxed_in": "r²SCAN", "starting_structure": "a calculated one from the Alexandria database"}, "ground_state": {"method": "r²SCAN", "program": "dft", "energy_above_hull_meV_per_atom": 44, "band_gap_eV": 0.48, "magnetic_order": "antiferromagnetic"}, "notes_on_the_results": {"notes": ["HSE06 can hold up moments and open a false gap in a compound of a 4d or 5d metal that is really a metal, as many ruthenates and molybdates are.", "The remaining notes are on the crystal's structure and ground state.", "The ground state leaves out spin–orbit coupling, which is strong on Rh, and can change or remove the moments, and with them the order and any gap."]}, "run_times": {"this_property": ["HSE06 single point with band energies (40 atoms, 16 k-points, bands at 1 k-point, spin-polarised): 54 s on 32 vCPUs (AMD EPYC)."]}}